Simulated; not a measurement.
{"material": "amorphous SiO₂/largely crystalline HfO₂ with an oxide layer of 75% B and 25% In", "family": "dipole layers between amorphous silica and largely crystalline hafnia", "design": {"dopant": "B", "codopant": "In", "share": 25}, "added_cations_1e14_per_cm2": {"B": 5.44, "In": 1.81}, "method": "Learned potentials made this structure. NEP89 quenched the two films, and PET-MAD relaxed them, and then, with every mass set to 25 u, melted the middle of the stack at 5000 K, held it at 3200 K for 4.5 ps, cooled it to 1400 K in 9 ps and then to 100 K, and relaxed it. r²SCAN at 500 eV (PAW, Γ point, dipole correction) then relaxed it for up to 12 steps, towards 0.12 eV/Å. Atoms tagged 0 stayed where the potentials put them, and those tagged 2 moved as one body. The undoped stacks' and crystalline oxides' values were calculated beforehand in the DFT code, with the same PAW files. A threshold shift is the vacuum step of a blank, which is the same stack with a layer of HfO₂, less this stack's.", "check_against_measurements": "This method missed its check: for six elements, differences between mean shifts were 0.32 V off, where 0.25 was allowed and predicting no change gives 0.44. That supports a large change's direction, and not its size. The other quantities are unchecked. No measured shift was compared for B. No measured shift was compared for In.", "limits": "There is no silicon channel, gate metal or fixed charge, and the layer was put at the interface by hand. The potentials have no explicit long-range electrostatics. PET-MAD's energies favour large dipoles more than r²SCAN's do, so it probably exaggerates differences between layers. The slab's free faces can set its gap. The melt's height is fixed by an assumed volume for each oxide, which the added thickness mostly repeats.", "note": "This is one small glass. Its step scatters from glass to glass by 0.6 to 1.2 V, depending on the layer, so only the mean of many is a prediction. A state's shares are as the DFT code divides it among the atoms, and another division would give other shares.", "zero_of_the_shifts": "The blank only adds HfO₂ to HfO₂, which should shift nothing, yet its vacuum step lies 0.26 ± 0.05 V from that of the stack with no layer, for an unknown cause. So the zero of these shifts is unsure by about that much, and those from the blank were mostly more negative than the measured ones. This layer's mean shift is negative from the blank and positive from the stack with no layer, so the calculation doesn't show which way it moves a threshold.", "threshold_shift_of_all_cells_V": {"mean": -0.153, "standard_error": 0.076, "cells": 126, "mean_from_the_stack_with_no_layer": 0.111}, "r2SCAN": {"vacuum_step_hafnia_less_silica_eV": -1.009, "slab_gap_eV": 3.577, "highest_filled_state_shares": {"Si": 0.0, "O": 0.95, "Hf": 0.05, "B": 0.0, "In": 0.0}, "lowest_empty_state_shares": {"Si": 0.0, "O": 0.49, "Hf": 0.15, "B": 0.01, "In": 0.35}, "threshold_shift_V": -0.471, "largest_force_left_eV_per_angstrom": 0.052, "dopants": {"B": {"effective_coordination_number": 3.24, "oxygen_bond_angstrom": 1.406, "share_of_its_oxygens_on_Si": 0.06, "share_of_its_oxygens_on_Hf": 0.82}, "In": {"effective_coordination_number": 4.32, "oxygen_bond_angstrom": 2.125, "share_of_its_oxygens_on_Si": 0.0, "share_of_its_oxygens_on_Hf": 1.0}}, "Si_O_Si_bridges": 47, "oxygens_on_one_Si": 2, "O_O_bonds": 0}, "structure_from_the_learned_potentials": {"cell_angstrom": [10.5, 10.5, 29.0], "elements": "Si O Si O O O O O O Si O O Si O O O Si O O O Si O O O Si O O O O O Si O Si Si Si Si Si Si O O O O O Si Si O O O Si O O Si O Si Si O O Si O Si O O O O Si O O O O O Si O O Hf O O O O O O O O Hf Hf O Hf O O Hf O O O O O O O O O Hf Hf Hf Hf Hf Hf Hf O Hf O O O O O Hf Hf Hf Hf O O O Hf O O O Hf O O O Hf O O O O O Hf Hf O O O O Hf O Hf O O O O O B B O O B O O O O O In In B B B O O", "tags": "00101001100001000111111100000101000011100011011011010110011001000110111021122122111211212121211222121211122111121121221122221122221212211212122111111111111111111111", "positions_angstrom": [[4.132, 8.754, 6.053], [2.688, 8.373, 5.352], [9.642, 9.53, 12.102], [7.721, 10.191, 6.415], [8.353, 8.466, 12.404], [3.812, 10.216, 6.661], [1.936, 1.716, 6.172], [3.788, 3.246, 10.124], [4.066, 9.159, 12.398], [5.612, 3.394, 6.765], [0.353, 2.418, 8.262], [10.269, 0.332, 6.768], [8.254, 7.881, 8.589], [9.272, 2.836, 10.461], [8.756, 3.938, 8.024], [3.432, 5.638, 8.472], [9.342, 2.672, 8.855], [1.699, 2.064, 10.847], [2.097, 7.277, 12.33], [6.206, 2.474, 10.703], [3.61, 7.685, 11.815], [5.67, 5.06, 10.442], [7.816, 2.167, 12.652], [1.25, 6.463, 10.006], [0.407, 1.832, 6.723], [3.043, 1.366, 8.441], [9.001, 9.326, 8.572], [4.945, 4.82, 6.342], [0.233, 7.231, 5.673], [0.234, 8.729, 11.199], [9.237, 6.753, 6.112], [3.499, 7.694, 10.163], [8.638, 3.799, 6.397], [2.546, 6.866, 9.097], [3.883, 5.871, 6.917], [1.753, 7.31, 6.199], [0.767, 7.183, 11.38], [6.233, 2.423, 12.326], [3.866, 0.609, 10.699], [9.83, 2.774, 5.896], [2.514, 5.866, 6.021], [5.71, 3.415, 8.37], [0.0, 2.094, 12.761], [1.62, 2.114, 12.488], [7.04, 8.724, 6.196], [5.744, 3.941, 12.806], [2.562, 0.843, 12.967], [8.46, 1.379, 8.377], [5.344, 3.579, 9.892], [9.175, 0.347, 11.3], [4.424, 7.41, 6.942], [8.383, 6.996, 11.639], [5.634, 8.903, 5.391], [5.798, 5.401, 12.026], [9.183, 1.9, 11.798], [9.16, 6.843, 7.735], [8.917, 5.226, 5.684], [3.055, 1.813, 9.98], [8.056, 7.308, 10.077], [3.354, 1.25, 6.873], [6.888, 8.104, 7.717], [9.902, 6.411, 11.862], [7.098, 3.296, 6.1], [4.581, 2.198, 6.361], [8.854, 0.055, 7.527], [3.52, 4.202, 15.095], [1.73, 7.1, 15.985], [1.863, 7.658, 7.819], [7.267, 6.047, 12.279], [4.656, 6.53, 12.346], [3.959, 0.297, 12.286], [8.114, 7.74, 5.449], [9.127, 1.545, 23.594], [4.14, 6.718, 19.536], [7.87, 0.5, 15.225], [6.318, 1.542, 23.644], [9.128, 5.047, 23.592], [7.993, 6.782, 17.721], [1.388, 3.294, 21.833], [3.883, 8.543, 23.595], [2.866, 8.657, 17.256], [0.288, 6.916, 18.78], [8.599, 8.984, 14.853], [10.422, 10.292, 23.221], [5.016, 2.76, 17.462], [1.434, 1.982, 17.904], [3.878, 1.55, 23.59], [0.359, 3.589, 18.956], [7.755, 1.544, 22.121], [2.767, 1.552, 19.848], [3.919, 6.793, 21.635], [5.422, 7.721, 18.434], [9.134, 8.545, 23.595], [0.13, 5.454, 16.513], [6.304, 5.292, 16.28], [3.875, 5.047, 23.596], [6.317, 5.043, 23.645], [3.913, 3.3, 21.635], [4.453, 4.684, 16.769], [5.172, 6.794, 23.221], [6.261, 7.38, 16.649], [2.506, 5.045, 22.119], [8.905, 3.165, 19.355], [8.834, 6.978, 19.459], [1.354, 5.186, 18.447], [6.638, 3.294, 21.832], [10.425, 6.794, 23.216], [1.433, 5.174, 14.54], [5.293, 0.059, 19.211], [7.671, 1.672, 19.997], [10.142, 1.289, 19.053], [9.164, 3.293, 21.638], [0.794, 8.473, 17.502], [8.421, 5.217, 16.113], [7.755, 5.044, 22.121], [3.426, 10.168, 19.076], [9.167, 10.292, 21.637], [1.068, 5.044, 23.642], [8.666, 3.917, 14.754], [7.207, 10.327, 19.355], [1.068, 1.543, 23.648], [6.324, 8.545, 23.647], [6.641, 10.293, 21.829], [5.167, 3.294, 23.219], [5.548, 0.782, 16.21], [8.47, 3.497, 17.454], [6.643, 6.795, 21.834], [5.175, 10.292, 23.219], [1.391, 10.294, 21.833], [3.918, 10.291, 21.638], [4.997, 4.954, 18.934], [9.168, 6.795, 21.635], [2.592, 3.699, 17.691], [2.51, 8.545, 22.121], [2.504, 1.544, 22.122], [1.279, 10.33, 18.392], [2.898, 8.415, 19.947], [1.394, 6.796, 21.827], [7.475, 0.084, 17.499], [10.418, 3.293, 23.221], [7.614, 8.452, 20.049], [7.759, 8.544, 22.122], [1.074, 8.542, 23.644], [9.772, 9.326, 18.93], [9.996, 8.916, 16.185], [8.072, 7.034, 15.154], [8.287, 5.058, 19.926], [2.426, 4.247, 14.286], [1.101, 5.893, 15.633], [4.312, 6.996, 16.0], [9.997, 9.816, 13.626], [10.445, 10.482, 18.933], [3.058, 6.28, 17.764], [2.25, 3.424, 13.197], [2.574, 5.179, 20.03], [3.409, 1.007, 17.352], [6.662, 9.149, 15.771], [9.02, 2.156, 15.678], [4.061, 3.206, 19.482], [4.688, 1.48, 16.981], [6.81, 0.088, 16.221], [3.124, 7.362, 16.678], [0.441, 1.908, 16.301], [5.245, 1.203, 12.831]]}, "structure_after_r2SCAN": {"cell_angstrom": [10.5, 10.5, 29.0], "elements": "Si O Si O O O O O O Si O O Si O O O Si O O O Si O O O Si O O O O O Si O Si Si Si Si Si Si O O O O O Si Si O O O Si O O Si O Si Si O O Si O Si O O O O Si O O O O O Si O O Hf O O O O O O O O Hf Hf O Hf O O Hf O O O O O O O O O Hf Hf Hf Hf Hf Hf Hf O Hf O O O O O Hf Hf Hf Hf O O O Hf O O O Hf O O O Hf O O O O O Hf Hf O O O O Hf O Hf O O O O O B B O O B O O O O O In In B B B O O", "tags": "00101001100001000111111100000101000011100011011011010110011001000110111021122122111211212121211222121211122111121121221122221122221212211212122111111111111111111111", "positions_angstrom": [[4.132, 8.754, 6.053], [2.688, 8.373, 5.352], [9.687, 9.503, 12.039], [7.721, 10.191, 6.415], [8.383, 8.456, 12.373], [3.812, 10.216, 6.661], [1.936, 1.716, 6.172], [3.778, 3.218, 10.141], [4.079, 9.122, 12.396], [5.612, 3.394, 6.765], [0.353, 2.418, 8.262], [10.269, 0.332, 6.768], [8.254, 7.881, 8.589], [9.276, 2.831, 10.461], [8.756, 3.938, 8.024], [3.432, 5.638, 8.472], [9.342, 2.672, 8.855], [1.679, 1.983, 10.818], [2.084, 7.261, 12.311], [6.198, 2.449, 10.688], [3.604, 7.659, 11.816], [5.664, 5.038, 10.434], [7.811, 2.1, 12.62], [1.259, 6.41, 9.99], [0.407, 1.832, 6.723], [3.043, 1.366, 8.441], [9.001, 9.326, 8.572], [4.945, 4.82, 6.342], [0.233, 7.231, 5.673], [0.236, 8.682, 11.11], [9.237, 6.753, 6.112], [3.492, 7.691, 10.165], [8.638, 3.799, 6.397], [2.546, 6.866, 9.097], [3.883, 5.871, 6.917], [1.753, 7.31, 6.199], [0.767, 7.145, 11.348], [6.234, 2.386, 12.31], [3.871, 0.575, 10.695], [9.83, 2.774, 5.896], [2.514, 5.866, 6.021], [5.71, 3.415, 8.37], [0.001, 2.044, 12.751], [1.616, 2.043, 12.455], [7.04, 8.724, 6.196], [5.766, 3.914, 12.788], [2.552, 0.778, 12.951], [8.46, 1.379, 8.377], [5.331, 3.557, 9.89], [9.203, 0.323, 11.258], [4.424, 7.41, 6.942], [8.386, 6.977, 11.624], [5.634, 8.903, 5.391], [5.795, 5.377, 12.015], [9.187, 1.869, 11.779], [9.16, 6.843, 7.735], [8.917, 5.226, 5.684], [3.056, 1.779, 9.982], [8.05, 7.293, 10.068], [3.354, 1.25, 6.873], [6.888, 8.104, 7.717], [9.901, 6.387, 11.851], [7.098, 3.296, 6.1], [4.581, 2.198, 6.361], [8.854, 0.055, 7.527], [3.551, 4.135, 14.992], [1.83, 7.002, 15.881], [1.863, 7.658, 7.819], [7.256, 6.044, 12.26], [4.641, 6.492, 12.338], [3.961, 0.259, 12.282], [8.114, 7.74, 5.449], [9.247, 1.433, 23.463], [4.245, 6.61, 19.408], [7.97, 0.403, 15.084], [6.438, 1.43, 23.513], [9.248, 4.935, 23.46], [8.087, 6.643, 17.606], [1.508, 3.181, 21.701], [4.003, 8.431, 23.464], [2.989, 8.554, 17.142], [0.388, 6.799, 18.65], [8.7, 8.893, 14.756], [10.542, 10.18, 23.089], [5.126, 2.65, 17.3], [1.548, 1.873, 17.78], [3.998, 1.438, 23.459], [0.462, 3.488, 18.829], [7.876, 1.432, 21.99], [2.896, 1.43, 19.716], [4.039, 6.68, 21.504], [5.533, 7.597, 18.306], [9.254, 8.433, 23.463], [0.218, 5.36, 16.387], [6.403, 5.173, 16.146], [3.995, 4.935, 23.464], [6.437, 4.931, 23.514], [4.033, 3.188, 21.504], [4.547, 4.579, 16.641], [5.292, 6.682, 23.09], [6.361, 7.26, 16.522], [2.627, 4.933, 21.988], [9.014, 3.062, 19.229], [8.941, 6.859, 19.33], [1.465, 5.072, 18.328], [6.758, 3.182, 21.7], [10.545, 6.682, 23.085], [1.487, 5.124, 14.393], [5.434, -0.08, 19.049], [7.774, 1.574, 19.872], [10.266, 1.183, 18.96], [9.284, 3.18, 21.506], [0.906, 8.371, 17.396], [8.517, 5.109, 15.977], [7.875, 4.932, 21.989], [3.561, 10.042, 18.919], [9.287, 10.18, 21.506], [1.189, 4.932, 23.511], [8.779, 3.815, 14.62], [7.354, 10.229, 19.22], [1.188, 1.431, 23.517], [6.444, 8.433, 23.515], [6.762, 10.181, 21.698], [5.288, 3.182, 23.087], [5.649, 0.656, 16.077], [8.582, 3.408, 17.333], [6.763, 6.683, 21.703], [5.295, 10.18, 23.088], [1.511, 10.182, 21.701], [4.038, 10.178, 21.507], [5.09, 4.836, 18.796], [9.288, 6.683, 21.503], [2.705, 3.59, 17.579], [2.63, 8.433, 21.99], [2.624, 1.432, 21.99], [1.399, 10.23, 18.266], [3.014, 8.303, 19.81], [1.514, 6.684, 21.696], [7.619, 0.101, 17.38], [10.538, 3.18, 23.09], [7.733, 8.341, 19.911], [7.88, 8.432, 21.991], [1.195, 8.43, 23.513], [9.895, 9.225, 18.816], [10.095, 8.785, 16.087], [8.17, 6.937, 15.034], [8.395, 4.943, 19.808], [2.471, 4.186, 14.17], [1.176, 5.821, 15.51], [4.421, 6.894, 15.871], [10.112, 9.753, 13.546], [10.571, 10.381, 18.82], [3.17, 6.17, 17.632], [2.297, 3.357, 13.088], [2.679, 5.082, 19.901], [3.517, 0.899, 17.213], [6.806, 9.054, 15.744], [9.114, 2.054, 15.562], [4.191, 3.074, 19.344], [4.792, 1.371, 16.836], [6.936, 0.014, 16.116], [3.236, 7.261, 16.559], [0.533, 1.81, 16.196], [5.242, 1.172, 12.819]]}, "run_times": ["melt and quench of 2 cells with the learned potential PET-MAD, 64 runs (164 atoms): 2,029 to 5,369 s each on 4 vCPUs (AMD EPYC, Intel Xeon).", "r²SCAN relaxation, 127 runs (164 atoms): 110 to 740 s each on 16 vCPUs (AMD EPYC, Intel Xeon).", "HSE06 single point, 4 runs (164 atoms): 589 to 679 s each on 16 vCPUs (AMD EPYC)."]}